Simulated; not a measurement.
{"film": "amorphous As₂Se₃", "guest": "Be", "method": "Plane-wave PAW DFT in our DFT code, at Γ, in fixed periodic cells with one added atom of the guest. Many starts were proposed by a learned potential, and r²SCAN found every structure here, with a cutoff of 330 eV, coarse grids and a held total spin. Energies are single points at those structures, with a free spin and the program's search for lower electronic states, in r²SCAN, r²SCAN+rVV10 and PBEsol at 570 eV, and in HSE06 and DD-PBE0 at 510 eV. (The cutoffs are smooth, and the program's warnings quote their upper ends, 10% higher.) Another method may prefer another site, spin or path than r²SCAN's. DD-PBE0 is PBE0 with 1/ε∞ of exact exchange, here 0.13. A full shell with a wide gap was tested for a magnetic state only in r²SCAN. There is no spin–orbit coupling, and no thermal or zero-point term. A cell's highest filled and lowest empty Kohn–Sham levels are given where they lie at the guest, shifted for its images, which can put them outside the gap.", "cells": "The film is modelled by 6 periodic cells, with no surface, which were chosen from 10 for a low energy and a wide gap. First a learned NEP potential quenched them from the melt at a median rate of about 0.5 K/ps under 0.3 GPa, and the learned PET-MAD-S 1.6 annealed those. r²SCAN, in an earlier build of our DFT code, then aged each by keeping whichever of over 100 local disturbances lowered it, and r²SCAN+rVV10 relaxed it to zero stress. This record uses 2 of them.", "check_against_measurements": "We found no measured energy of solution or charge level to check these against. The charges missed their comparison: cells with Cu, Ag or Au are stablest at −1 at mid-gap, while tracers of all three drift as about +1 in the real glass. In HSE06, +1 lies under 0.1 eV higher (4% of the gap or less). The guest's Bader charge is nearly the same at both, so the glass holds the two further electrons. Ten ions' bonds in silica, two silicate glasses and As₂Se₃ were a mean of 3.7% from those in X-ray absorption, and mostly too long, which missed our mark of 3%. The measured ions have compensating charges nearby, which these lack, and six are in a glass of another composition.", "known_errors": "Cells scatter by a median 0.14 eV, and in 10 trials another seed's first search moved the stablest energy by a mean of 0.15 eV (each about 6% of a typical one), and at worst by 0.65 eV. In cells four times as large, 9 energies at charge +1 moved by a mean of 0.02 eV (about 1%), 16 at +2 by 0.10 eV (2%), and 10 at higher charges by 0.25 eV (5%), and at worst by 0.53 eV. About a tenth of charged sites have a potential that is centred away from the guest, and can be further off. VASP's r²SCAN, at the same structures, differed from 21 energies of solution by a mean of 0.04 eV (1.5%). A search twice as hard found a site over 0.1 eV lower for 16 of 81 charges, and ended that much higher for 3. Real films have rarer and deeper sites, and other defects, than a few small cells do, and their density may differ.", "film_alone": {"atoms_in_a_cell": {"As": 42, "Se": 63}, "density_g_per_cm3": 4.47, "r²SCAN_permittivity_at_Γ_as_a_median_of_three_cells": {"static": 10.57, "optical": 7.47}, "gap_at_Γ_eV": {"r²SCAN": 1.52, "r²SCAN+rVV10": 1.5, "PBEsol": 1.23, "HSE06": 2.0, "DD-PBE0": 2.0}, "flaws_summed_over_these_cells": {"As with 4 bonds": 1, "Se with 3 bonds": 2, "Se with 1 bonds": 1}}, "definitions": "An energy of solution is that of moving one atom from its own crystal (hcp Be, relaxed in each semilocal method on a dense mesh), or from the vacuum, to the lowest site found in a cell. Any electrons go to or from the middle of that method's gap. A real contact sets another Fermi level, and each eV higher adds the charge × 1 eV, so a negative energy needn't mean that the metal dissolves. A charge is the whole cell's, and needn't be the guest's oxidation state. Its images are corrected by Kumagai and Oba's scheme. Charges from 0 to +2 were tried. A learned potential relaxed over 100 starts in a cell, in its voids and its bonds, and at each charge r²SCAN relaxed the lowest few and some others. The guest replaces no atom, so a slow reaction with the film could end lower. A charge has values only if r²SCAN leaves no loose electron, hole or spin in the film in at least half of the cells, though the film's own bonds may take up or give a pair of electrons. A level under 0 or over the gap lies in a band. Two of the film's atoms count as bonded up to 0.33 Å over their covalent radii's sum, unless both are Si, Ge, B or P and they share two or more N, O or C neighbours. A bond is listed as broken or made only if their distance also changes by over 0.5 Å, and a metal's contacts with metals, Si or Ge aren't listed.", "stablest_charge_at_mid-gap": {"r²SCAN": "0", "r²SCAN+rVV10": "0", "PBEsol": "0", "HSE06": "0", "DD-PBE0": "0"}, "its_mean_energy_of_solution_eV": {"from_its_crystal": {"r²SCAN": -1.17, "r²SCAN+rVV10": -1.22, "PBEsol": -1.21}, "from_the_free_atom": {"r²SCAN": -4.97, "r²SCAN+rVV10": -5.1, "PBEsol": -5.19, "HSE06": -4.85, "DD-PBE0": -4.8}}, "mean_charge_levels_over_the_valence_edge_eV": {"r²SCAN": {"+2/0": 0.35}, "r²SCAN+rVV10": {"+2/0": 0.35}, "PBEsol": {"+2/0": 0.28}, "HSE06": {"+2/0": 0.62}, "DD-PBE0": {"+2/0": 0.63}}, "methods_agree_on": {"the_stablest_charge": true, "the_sign_from_its_crystal": true, "the_sign_from_the_free_atom": true}, "by_charge": {"0": {"mean_from_its_crystal_eV": {"r²SCAN": -1.17, "r²SCAN+rVV10": -1.22, "PBEsol": -1.21}, "mean_from_the_free_atom_eV": {"r²SCAN": -4.97, "r²SCAN+rVV10": -5.1, "PBEsol": -5.19, "HSE06": -4.85, "DD-PBE0": -4.8}, "r²SCAN_lowest_sites": {"cell 1": {"from_its_crystal_eV": -1.19, "film's_bonds_changed": {"broken": {"As–Se": 3, "Se–Se": 1}, "made": {"As–Se": 3}}, "neighbours_Å": "Se 2.19, Se 2.21, Se 2.28, Se 2.34", "guest's_Bader_charge_e": 1.62, "cell's_moment_μB": 0, "atoms_within_3.6_Å_of_the_guest_xyz": "Se 2.12 0.31 -0.49; Se -0.63 -0.11 2.12; Se -0.35 -1.81 -1.35; Se -1.01 2.08 -0.39; As 2.75 -1.98 -0.33; Se 1.86 -2.25 1.92"}, "cell 2": {"from_its_crystal_eV": -1.15, "film's_bonds_changed": {"broken": {"Se–Se": 1}}, "neighbours_Å": "Se 2.19, Se 2.21, Se 2.25, Se 2.36", "guest's_Bader_charge_e": 1.63, "cell's_moment_μB": 0, "atoms_within_3.6_Å_of_the_guest_xyz": "Se 1.90 -0.96 -0.50; Se -1.47 -1.51 0.65; Se -0.60 1.21 -1.80; Se -0.49 1.70 1.56; As 1.58 0.16 -2.62; As -1.34 -0.09 2.99; As 0.16 -3.15 1.46; As -1.75 -0.61 -2.96"}}}, "+1": {"mean_from_its_crystal_eV": {"r²SCAN": -0.5, "r²SCAN+rVV10": -0.56, "PBEsol": -0.58}, "mean_from_the_free_atom_eV": {"r²SCAN": -4.3, "r²SCAN+rVV10": -4.44, "PBEsol": -4.56, "HSE06": -4.22, "DD-PBE0": -4.16}, "r²SCAN_lowest_sites": {"cell 1": {"from_its_crystal_eV": -0.41, "charge_correction_in_that_eV": 0.14, "film's_bonds_changed": {"broken": {"As–Se": 1}}, "neighbours_Å": "Se 2.17, Se 2.19, Se 2.23, Se 2.33", "guest's_Bader_charge_e": 1.62, "cell's_moment_μB": 1.0, "guest's_Hirshfeld_moment_μB": 0.01, "atoms_within_3.6_Å_of_the_guest_xyz": "Se -0.78 -1.91 0.68; Se 2.14 -0.07 0.46; Se 0.21 0.43 -2.18; Se -1.37 1.68 0.86; As 2.28 -2.44 0.79; As -2.16 0.95 -2.57; As 0.42 2.91 -2.03; As -2.55 -2.37 -0.86"}, "cell 2": {"from_its_crystal_eV": -0.59, "charge_correction_in_that_eV": 0.13, "film's_bonds_changed": {"broken": {"As–Se": 1}, "made": {"As–Se": 1}}, "neighbours_Å": "Se 2.19, Se 2.25, Se 2.26, Se 2.28", "guest's_Bader_charge_e": 1.63, "cell's_moment_μB": 1.0, "guest's_Hirshfeld_moment_μB": 0.01, "atoms_within_3.6_Å_of_the_guest_xyz": "Se 1.13 0.88 -1.66; Se 1.29 0.32 1.81; Se -1.94 0.89 0.76; Se -0.03 -1.97 -1.14; As -0.75 1.27 2.95; As -2.56 -1.34 1.77; As -0.76 -0.86 -3.39"}}}, "+2": {"mean_from_its_crystal_eV": {"r²SCAN": -0.34, "r²SCAN+rVV10": -0.41, "PBEsol": -0.54}, "mean_from_the_free_atom_eV": {"r²SCAN": -4.14, "r²SCAN+rVV10": -4.29, "PBEsol": -4.52, "HSE06": -4.08, "DD-PBE0": -4.06}, "r²SCAN_lowest_sites": {"cell 1": {"from_its_crystal_eV": -0.36, "charge_correction_in_that_eV": 0.46, "film's_bonds_changed": {"broken": {"As–Se": 1}}, "neighbours_Å": "Se 2.17, Se 2.23, Se 2.24, Se 2.33", "guest's_Bader_charge_e": 1.62, "cell's_moment_μB": 0, "atoms_within_3.6_Å_of_the_guest_xyz": "Se 2.13 0.03 0.44; Se -0.87 -1.93 0.70; Se 0.19 0.38 -2.20; Se -1.35 1.72 0.82; As 2.36 -2.32 0.81; As -2.61 -2.22 -0.92; As -2.16 0.98 -2.64; As 0.43 2.87 -2.10"}, "cell 2": {"from_its_crystal_eV": -0.33, "charge_correction_in_that_eV": 0.44, "film's_bonds_changed": {"broken": {"As–Se": 3}, "made": {"As–Se": 3}}, "neighbours_Å": "Se 2.18, Se 2.27, Se 2.27, Se 2.28", "guest's_Bader_charge_e": 1.63, "cell's_moment_μB": 0, "atoms_within_3.6_Å_of_the_guest_xyz": "Se 1.10 0.81 -1.70; Se -1.93 0.88 0.78; Se 1.30 0.37 1.83; Se -0.12 -1.98 -1.12; As -0.70 1.26 2.96; As -2.44 -1.36 1.79"}}}}, "doubts": ["Some of these results are doubtful; see the notes after them."], "notes_on_the_results": {"doubts": ["No lower charge than the stablest was tried.", "At charge 0 in cell 1, the guest binds to or undoes a flaw of the cell's own (As with 4 bonds, Se with 3 bonds), which may hold some of the charge, and may be rarer in a real film.", "At charge +1 in cell 1, in r²SCAN, r²SCAN+rVV10 and PBEsol, an electron lies in the film, away from the guest.", "At charge +1 in cell 1, in HSE06 and DD-PBE0, much of the spin lies in the film, away from the guest.", "At charge +1 in cell 1, the guest binds to or undoes a flaw of the cell's own (As with 4 bonds), which may hold some of the charge, and may be rarer in a real film.", "At charge +1 in cell 2, the guest binds to or undoes a flaw of the cell's own (Se with 1 bonds, Se with 3 bonds), which may hold some of the charge, and may be rarer in a real film.", "At charge +2 in cell 1, the guest binds to or undoes a flaw of the cell's own (As with 4 bonds), which may hold some of the charge, and may be rarer in a real film.", "At charge +2 in cell 2, the guest binds to or undoes a flaw of the cell's own (Se with 1 bonds, Se with 3 bonds), which may hold some of the charge, and may be rarer in a real film."]}, "run_times": ["the guest's starting places, by geometry alone, 2 runs: 10 to 11 s each on 4 vCPUs (AMD EPYC 9755).", "relaxations with a learned potential, and not DFT, 12 runs (106 atoms): 2 to 12 s each on one shared H100.", "relaxations at each charge, in r²SCAN at the searches' cutoff, in our DFT code, 2 runs (106 atoms): 55 to 89 s each on one H100.", "single points in r²SCAN, then r²SCAN+rVV10, then PBEsol, with the search for lower states, in our DFT code, 8 runs (105 to 106 atoms): 141 to 1,114 s each on 8 vCPUs (AMD EPYC, AMD EPYC 9755).", "single points in HSE06, then DD-PBE0, with the search for lower states, in our DFT code, 2 runs (105 atoms): 23 to 62 s each on one H200.", "single points in HSE06, then DD-PBE0, with the search for lower states, in our DFT code, 6 runs (106 atoms): 23 to 56 s each on one H100.", "relaxations of the film with the guest taken out, in r²SCAN at the searches' cutoff, in our DFT code, 2 runs (105 atoms): 513 to 635 s each on 4 vCPUs (AMD EPYC 9755).", "single points in r²SCAN, with the search for lower states, in our DFT code (105 atoms): 416 s on 8 vCPUs (AMD EPYC 9755).", "the free atom in r²SCAN, in our DFT code (1 atoms): 161 s on 8 vCPUs (AMD EPYC).", "the free atom in r²SCAN+rVV10, in our DFT code (1 atoms): 165 s on 8 vCPUs (AMD EPYC).", "the free atom in PBEsol, in our DFT code (1 atoms): 28 s on 8 vCPUs (AMD EPYC).", "the free atom in HSE06, in our DFT code (1 atoms): 61 s on 8 vCPUs (AMD EPYC).", "the free atom in DD-PBE0, in our DFT code (1 atoms): 45 s on 8 vCPUs (AMD EPYC 9755).", "the guest's own crystal, relaxed in r²SCAN, in our DFT code (2 atoms): 19 s on 8 vCPUs (AMD EPYC).", "the guest's own crystal, relaxed in r²SCAN+rVV10, in our DFT code (2 atoms): 23 s on 8 vCPUs (AMD EPYC).", "the guest's own crystal, relaxed in PBEsol, in our DFT code (2 atoms): 16 s on 8 vCPUs (AMD EPYC)."]}